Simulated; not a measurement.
{"formula": "Be2As2O7", "space_group": "C2/c", "property": "effective masses", "method": {"name": "r²SCAN without spin–orbit coupling or phonons, as the bare bands' conductivity masses, averaged over each edge's carriers at 300 K", "program": "The DFT code and BoltzTraP2 26.3.1", "known_error": "We have no test on bands as narrow as its holes', whose masses depend strongly on the functional, and whose real carriers often hop as small polarons, while in our tests the electrons' masses of 12 semiconductors were 8% off HSE06's."}, "notes": ["A carrier's mass is the harmonic mean over directions.", "The distance to the next band is the least at one k-point, among the states within 0.1 eV of the edge.", "Coordinates of k are in the reciprocal axes of the conventional cell.", "The remaining notes are on the crystal's structure and ground state.", "The gap in r²SCAN is typically 20 to 30% too narrow, by our tests."], "structure": {"cell": {"a": 7.019, "b": 7.908, "c": 9.22, "beta": 110.36}, "sites": [["Be", "8f", 0.1344, 0.144, 0.439], ["As", "8f", 0.2322, 0.195, 0.7937], ["O", "4e", 0, 0.6999, 0.25], ["O", "8f", 0.0983, 0.177, 0.0864], ["O", "8f", 0.2181, 0.0066, 0.8643], ["O", "8f", 0.2238, 0.3194, 0.3764]], "relaxed_in": "r²SCAN", "starting_structure": "a calculated one from the Alexandria database"}, "values": {"electron_mass_mₑ": 0.58, "electron_masses_by_direction_mₑ": {"at 8° from c": 0.54, "at 8° from the normal to the bc plane": 0.57, "along b": 0.64}, "electron_density_of_states_mass_mₑ": 0.57, "effective_density_of_conduction_states_at_300_K_per_cm3": 1.1e+19, "conduction_bottom_at": "Γ", "distance_to_the_next_conduction_band_eV": 1.15, "hole_mass_mₑ": 6.0, "hole_masses_by_direction_mₑ": {"along b": 3.3, "at 14° from [10−1]": 10, "at 3° from [101]": 10}, "hole_density_of_states_mass_mₑ": 11, "effective_density_of_valence_states_at_300_K_per_cm3": 9.4e+20, "valence_top_at": "near k = (0, 1, 0.33)", "distance_to_the_next_valence_band_eV": 0.0}, "ground_state": {"method": "r²SCAN", "program": "dft", "energy_above_hull_meV_per_atom": 41, "magnetic_order": "none"}, "run_times": {"this_property": ["r²SCAN single point with band energies, 5 runs (22 atoms, 45 k-points): from 7 s (bands at 70 k-points) to 28 s (bands at 320 k-points) on 16 vCPUs, summing to 93 s.", "r²SCAN single point with band energies (22 atoms, 45 k-points, bands at 1 k-point): 7 s on 4 vCPUs (AMD EPYC).", "BoltzTraP2, band interpolation and Boltzmann transport (22 atoms, 7 bands, 584 irreducible k-points): 7 s on 4 vCPUs (AMD EPYC).", "Together these used 26 vCPU-minutes."]}}